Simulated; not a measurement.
{"formula": "Sr6Pt(CN2)2N3", "space_group": "P2_12_12", "property": "relaxed structure and formation energy", "method": {"name": "r²SCAN", "program": "dft", "known_error": "On compounds other than oxides and halides in our tests, it missed measured formation enthalpies by 0.06 eV per atom and volumes by 1.6% on average. Its competing phases and elements may have used one too. Put on one zero, their energies agreed within 0.13 meV per atom in nine of ten, but about one magnetic run in fifty ended in another state."}, "notes": ["A learned potential took the relaxation's first steps, and DFT finished it. No distortion of lower symmetry was looked for, except any that an order of spins or orbitals brings, so the crystal may be unstable against one.", "The values with spin–orbit coupling rest on a further run, with no atom moved and the spins started along c. All the others leave it out.", "The hull is built from a list of measured and predicted phases of these elements, in the same method. Most of those were relaxed by a learned potential and then loosely by DFT, which in a few left the potential's cell as it was.", "In our tests the cohesive energies of 22 transition metals missed by 0.4 eV per atom on average, and a compound carries its elements' errors in proportion.", "A label such as Sr1 counts that element's sites, in the structure's order.", "Our list of phases has no other structure of this formula, so none was compared.", "Its gap is called direct or indirect in the zone of the magnetic cell, which is twice as large as the crystal's primitive cell and folds its bands.", "r²SCAN can choose the wrong magnetic order, or give one to a crystal that really has none."], "caution": "Some of these results are doubtful; see the notes after them.", "values": {"formation_energy_eV_per_atom": -0.882, "energy_above_hull_meV_per_atom": 0, "cohesive_energy_eV_per_atom": 4.96, "band_gap_eV": 0.18, "gap_is_direct": false, "least_direct_gap_eV": 0.26, "density_g_per_cm3": 4.98, "volume_Å3_per_atom": 17.57, "magnetic_order": "antiferromagnetic", "kind_of_order_is_decided_in_this_method": false, "net_moment_μB_per_formula_unit": 0.0, "formation_energy_with_spin_orbit_eV_per_atom": -0.879, "band_gap_with_spin_orbit_eV": 0.15, "dimensions_of_bonding": 3, "is_polar": false, "nearest_neighbours_Å": {"C–N": 1.23, "Pt–N": 2.01, "Sr–N": 2.52}, "neighbours": {"Sr1": "6 N (5 at 2.59 to 2.71 and 1 at 3.18 Å) [SrN₆ octahedron, uneven bonds, angles 80 to 97°]", "Sr2 and Sr3": "5 N at 2.52 to 2.96 Å and 1 C at 2.75 to 2.80 Å [1 more N at 3.06 to 3.12 Å]", "Pt": "2 N at 2.01 Å (179° apart)", "C": "2 N at 1.23 and 1.24 Å (174° apart) and 2 Sr at 2.75 and 2.80 Å", "N1": "6 Sr (2 at 2.57, 2 at 2.59 and 2 at 2.62 Å)", "N2": "1 C at 1.23 Å and 5 Sr (2 at 2.63 to 2.71 and 3 at 3.06 to 3.18 Å)", "N3": "1 C at 1.24 Å and 5 Sr at 2.69 to 2.96 Å", "N4": "1 Pt at 2.01 Å and 5 Sr at 2.52 to 2.74 Å"}, "shortest_distances_of_other_pairs_Å": {"Sr–Pt": 3.19, "Sr–Sr": 3.52, "Pt–Pt": 3.84}, "lowest_mixture_of_other_formulas": [{"formula": "Sr4(CN2)N2", "space_group": "Pnma", "share_of_atoms": 0.562, "formation_energy_eV_per_atom": -0.842, "structure_is_from": "the Materials Project"}, {"formula": "SrCN2", "space_group": "Pnma", "share_of_atoms": 0.25, "formation_energy_eV_per_atom": -0.982, "structure_is_from": "the Materials Project"}, {"formula": "SrPtN", "space_group": "P4_2/mmc", "share_of_atoms": 0.188, "formation_energy_eV_per_atom": -0.824, "structure_is_from": "Alexandria"}], "energy_above_that_mixture_meV_per_atom": -8}, "structure": {"cell": {"a": 9.993, "b": 14.636, "c": 3.845}, "sites": [["Sr", "4c", 0.0684, 0.3893, 0.4468], ["Sr", "4c", 0.1, 0.8344, -0.0082], ["Sr", "4c", 0.2439, 0.556, 0.9468], ["Pt", "2a", 0, 0, 0.5201], ["C", "4c", 0.2254, 0.2183, 0.6763], ["N", "2b", 0, 0.5, 0.9404], ["N", "4c", 0.1304, 0.2442, 0.8541], ["N", "4c", 0.1717, 0.6931, 0.4735], ["N", "4c", 0.1818, 0.9413, 0.5246]], "relaxed_in": "r²SCAN", "before_relaxation": {"source": "a guess, made by putting other elements into another crystal's structure, and relaxing or resizing it with learned potentials", "space_group": "P2_12_12", "cell": {"a": 9.951, "b": 14.721, "c": 3.834}, "sites": [["Sr", "4c", 0.0685, 0.389, 0.43], ["Sr", "4c", 0.0983, 0.8367, 0.0011], ["Sr", "4c", 0.2443, 0.5563, 0.9346], ["Pt", "2a", 0, 0, 0.5266], ["C", "4c", 0.2227, 0.2197, 0.6907], ["N", "2b", 0, 0.5, 0.9267], ["N", "4c", 0.1279, 0.2482, 0.8653], ["N", "4c", 0.1753, 0.6922, 0.459], ["N", "4c", 0.1827, 0.9418, 0.5338]]}}, "notes_on_the_results": {"notes": ["Through its 6 N, Sr1 shares edges with 9 Sr, and corners with 4 Sr (Sr–N–Sr 96 to 179°). Through its 5 N, Sr2 shares edges with 6 Sr, and corners with 6 Sr (Sr–N–Sr 96 to 179°). Through its 5 N, Sr3 shares edges with 8 Sr, and corners with 5 Sr (Sr–N–Sr 177 to 179°). That count leaves out Pt and C.", "The formation energy is relative to fcc Sr (ferromagnetic in r²SCAN, unlike the real metal; the moments lower that metal by about 8 meV per Sr atom), fcc Pt, graphite and N₂ molecules.", "The relaxed crystal is itself among the listed phases, one built by analogy with a form of Sr₆CoC₂N₇.", "The magnetic order is undecided, since the lowest states are too close to rank with confidence.", "In its magnetic order, a distortion shifts atoms by up to 0.02 Å, which is averaged out in the structure that is given.", "Spin–orbit coupling changes the gap by at most a third, and on average narrows the direct gaps by under a third of the least one, so the bands are taken not to be inverted by it. Its band edges weren't searched for again with spin–orbit coupling, so its gap with that may be too wide.", "In r²SCAN, a gap as narrow as this crystal's is often half the real one, or less."]}, "run_times": {"relaxation_and_ground_state": ["The learned potential PET-MAD, first guess at the structure, which DFT may not use (32 atoms): 14 s on 4 vCPUs (Intel Xeon).", "r²SCAN single point (32 atoms, 20 k-points, spin-polarised): 93 s on 4 vCPUs (AMD EPYC).", "r²SCAN single point, 15 runs: from 13 s (32 atoms, 60 k-points, light settings) to 2.0 min (64 atoms, 36 k-points, spin-polarised, light settings) on 16 vCPUs (AMD EPYC), summing to 17 min.", "r²SCAN relaxation, 7 runs (spin-polarised): from 1.8 min (64 atoms, 16 k-points, 6 steps) to 5.5 min (64 atoms, 80 k-points, 2 steps) on 16 vCPUs (AMD EPYC), summing to 25 min.", "r²SCAN single point with band energies, 4 runs (64 atoms, spin-polarised): from 83 s (10 k-points, bands at 15 k-points) to 9.9 min (80 k-points, bands at 36 k-points) on 16 vCPUs (AMD EPYC), summing to 29 min.", "r²SCAN+SOC single point with band energies (64 atoms, 10 k-points, bands at 15 k-points): 41 min on 16 vCPUs (AMD EPYC).", "Together these used 30 vCPU-hours."]}}